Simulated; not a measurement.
{"formula": "Pb3BiV3O12", "space_group": "Cc", "property": "a calculation that gave no result", "of": "a U for most anions' p and metals' d shells, and the gap", "method": {"name": "ACBN0, starting from the crystal as relaxed in r²SCAN", "program": "Octopus 16.4", "in_general": "ACBN0 gives most anions' p shells and most metals' filled or filling d shells a U, from their Hartree–Fock energy, self-consistently in PBEsol without spin–orbit coupling. Its orbitals aren't orthogonalised, which can change gaps by 1 eV. A magnet starts from its ground state's order, and its orbitals' states aren't searched. On 67 crystals, four magnetic, our tests missed measured gaps by 0.5 eV on average, and by up to 2.4. Our own scripts read the gaps from them.", "caveats": ["The real crystal is cubic, with Pb and Bi mixed on one site. This is an ordered model of it."]}, "notes": ["Its times may leave out other runs that it had begun."], "structure": {"cell": {"a": 10.793, "b": 15.259, "c": 9.339, "beta": 125.29}, "sites": [["Pb", "4a", 0, -0.0011, 0], ["Pb", "4a", 0.0828, 0.4217, 0.3463], ["Pb", "4a", 0.0958, 0.2506, 0.6848], ["Bi", "4a", 0.3375, 0.1646, 0.3456], ["V", "4a", 0.2526, 0.3719, 0.0987], ["V", "4a", 0.3135, 0.0628, 0.9693], ["V", "4a", 0.4429, 0.3104, 0.7148], ["O", "4a", 0.0514, 0.1165, 0.1912], ["O", "4a", 0.068, 0.3469, 0.9228], ["O", "4a", 0.1491, 0.0799, 0.7709], ["O", "4a", 0.2529, 0.3288, 0.5703], ["O", "4a", 0.2594, 0.4041, 0.2769], ["O", "4a", 0.2826, 0.0776, 0.1304], ["O", "4a", 0.3141, 0.4564, 0.037], ["O", "4a", 0.3626, 0.2798, 0.1536], ["O", "4a", 0.3806, 0.0427, 0.4876], ["O", "4a", 0.4449, 0.1335, 0.9941], ["O", "4a", 0.4794, 0.2067, 0.6742], ["O", "4a", 0.4879, 0.3211, 0.9214]], "relaxed_in": "r²SCAN", "starting_structure": "a calculated one from the Materials Project"}, "notes_on_the_results": {"notes": ["The calculation was stopped at our limit on time or memory, which doesn't show that ACBN0 fails here."]}, "run_times": {"this_calculation": ["Octopus, PBEsol ACBN0 self-consistent DFT+U ground state, unfinished (38 atoms, 2×2×2 k-mesh, 56×56×56 real-space grid): 5.8 h on 32 vCPUs (Intel Xeon)."]}}